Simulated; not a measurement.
{"formula": "InSbSe", "space_group": "Cm", "property": "point defect", "of": {"defect": "Br on Se's site", "site": ["Se", "2a", 0.8943, 0, 0.2162]}, "method": {"name": "DD-RSH-CAM supercell at one k-point, with the atoms held where r²SCAN+rVV10 left them after a search in PBEsol, and corrected for its size", "program": "VASP 6.6.1, with our DFT code for the band gap and the permittivities, and pydefect 0.10.1 for the correction", "known_error": "Seventeen donors' levels were 0.19 eV from measured ones on average, but the six deeper than 0.1 eV were 0.4 off and the worst 1.7."}, "notes": ["Charges from +1 to −3 were calculated, in a supercell of 48 atoms whose images lie 10.6 Å apart. There, at one mean-value k-point, away from Γ, VASP relaxed 21 defect structures with PBEsol, and then, with r²SCAN+rVV10, the best at each charge that the defect held. A relaxation stops, often at its first step in the second functional, once it is predicted to gain under 4 meV more in the first or 8 meV in the second, and that gain is counted. One that runs out of steps may have up to 50 meV left. The size correction (after Kumagai and Oba) uses a static permittivity of 8.2 to 11.4 by axis. Of two sites it is on the one that is lowest at a charge of +1, by 0.03 eV in PBEsol. Its other charges were started only there, and on another site its levels may differ.", "Only the nearest neighbours are listed, so longer bonds may be left out.", "The remaining notes are on the crystal's structure and ground state.", "The gap in r²SCAN+rVV10 is typically 20 to 30% too narrow, by our tests."], "structure": {"cell": {"a": 15.952, "b": 4.063, "c": 6.801, "beta": 114.14}, "sites": [["In", "2a", 0, 0, 0], ["In", "2a", 0.4903, 0, 0.4518], ["Sb", "2a", 0.1882, 0, 0.2714], ["Sb", "2a", 0.6816, 0, 0.5589], ["Se", "2a", 0.4206, 0, 0.7426], ["Se", "2a", 0.8943, 0, 0.2162]], "relaxed_in": "r²SCAN+rVV10", "starting_structure": "a calculated one from the Alexandria database"}, "values": {"host_band_gap_eV": 1.77, "stable_charges": [1, -1], "transition_levels": [{"charges": "+1/-1", "above_valence_band_eV": 1.57, "below_conduction_band_eV": 0.2}]}, "ground_state": {"method": "r²SCAN+rVV10", "program": "our DFT code", "energy_above_hull_meV_per_atom": 29, "magnetic_order": "none"}, "notes_on_the_results": {"notes": ["VASP then ran DD-RSH-CAM on five of the defect's structures and on the perfect cell, with the atoms held. Those are the states that were stable in r²SCAN or might become so, and the hybrid hasn't tested any other charge. The valence-band top is the perfect cell's highest level, moved by r²SCAN's step from its k-point to the true top, and the gap of 1.8 eV is DD-RSH-CAM's by our DFT code. These values leave out spin–orbit coupling, which narrows the ground state's gap by 0.05 eV. DD-RSH-CAM's share of exact exchange falls from 100% at short range to 13% at long range, which is the inverse of the crystal's electronic permittivity, and is half way between at 0.4 Å.", "As the Fermi level rises through the gap, the defect's charge goes from +1 to −1. (+1/−1) lies 1.57 eV above the valence-band top and 0.20 eV below the conduction-band bottom. It takes more than one electron at once (negative U), and there the charge 0 lies 0.16 eV higher by a hydrogen-like estimate.", "Counting from the valence-band top, the study from r²SCAN+rVV10's energies, in HSE06's gap of 1.5 eV, has (+1/−1) at 1.29 eV. That puts (+1/−1) 0.22 eV below HSE06's conduction-band bottom.", "At a charge of +1, it has 3 In at 2.82 Å, where Se had 3 In at 2.65 Å. At a charge of −1, it has 2 In at 2.75 to 3.15 Å and 1 Sb at 3.31 Å, where Se had 3 In at 2.65 Å (of which 1 In is now 3.73 Å away), and lies 1.3 Å off the site."]}, "run_times": {"this_property": ["Our DFT code, r²SCAN DFPT permittivity and Born charges with their ground state (6 atoms, 80 k-points, 675-point k-mesh for the density and further k-points of its own for the field's response): 1.9 min on 16 vCPUs (AMD EPYC).", "Our DFT code, RPA@r²SCAN dielectric matrix at one q-point with its ground state (6 atoms, 4 k-points, 839 empty bands, 150 eV screening cutoff): 17 s on 16 vCPUs (AMD EPYC).", "Our DFT code, DD-RSH-CAM single point (6 atoms, 80 k-points): 2.1 min on 16 vCPUs (AMD EPYC).", "Our DFT code, DD-RSH-CAM's screened stand-in single point with band energies (6 atoms, 80 k-points, bands at 6 k-points): 4.1 min on 16 vCPUs (AMD EPYC).", "Our DFT code, r²SCAN single point, 2 runs (6 atoms): 10 s (48 k-points) and 21 s (192 k-points) on 4 vCPUs (AMD EPYC).", "Our DFT code, r²SCAN single point with band energies, 3 runs (6 atoms, 48 k-points): from 8 s (bands at 17 k-points) to 13 s (bands at 91 k-points) on 4 vCPUs (AMD EPYC), summing to 30 s.", "Our DFT code, HSE06 single point with band energies (6 atoms, 80 k-points, bands at 6 k-points): 2.9 min on 16 vCPUs (AMD EPYC).", "Our DFT code, r²SCAN single point with band energies (6 atoms, 135 k-points, bands at 4 k-points): 12 s on 4 vCPUs (AMD EPYC).", "Our DFT code, r²SCAN DFPT Γ-point phonons, permittivity and Born charges with their ground state (6 atoms, 80 k-points, 280-point k-mesh for the density and further k-points of its own for the field's response): 49 s on 16 vCPUs (AMD EPYC).", "pydefect, finite-size charge corrections, 26 runs: 2 to 3 s each on 4 vCPUs, summing to 53 s.", "Its runs, timed or not, include those on the perfect crystal, and the semilocal search for the defect's structures."]}}